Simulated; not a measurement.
{"formula": "Ca2BiMnO6", "space_group": "Cmc2_1", "property": "relaxed structure and formation energy", "method": {"name": "r²SCAN+U (U = 1.7 eV on Mn)", "program": "dft", "known_error": "On oxides and halides with a U in our tests, it missed measured formation enthalpies by 0.03 eV per atom and volumes by 1% on average. Its competing phases and elements may have used any of our builds. Put on one zero, their energies agreed within 0.13 meV per atom in nine of ten, but about one magnetic run in fifty ended in another state."}, "notes": ["A learned potential took the relaxation's first steps, and DFT finished it. No distortion of lower symmetry was looked for, except any that an order of spins or orbitals brings, so the crystal may be unstable against one.", "The values with spin–orbit coupling rest on a further run, with no atom moved and the spins started along c. All the others leave it out. In our tests on four compounds of Pb, formation energies lay 0.12 eV per atom below measured enthalpies on average without the coupling, and 0.03 below with it.", "The hull is built from a list of measured and predicted phases of these elements, in the same method. Most of those were relaxed by a learned potential and then loosely by DFT, which in a few left the potential's cell as it was.", "The energies of the metals with a U, and of O₂, F₂ and Cl₂, each have a shift that is fitted to measured formation enthalpies.", "A label such as O1 counts that element's sites, in the structure's order.", "The formation energy is relative to fcc Ca, rhombohedral Bi, Mn's fitted energy and O₂'s fitted energy.", "Our list of phases has no other structure of this formula, so none was compared.", "In our tests on oxides, the gap in r²SCAN with a U missed measured ones by 0.5 eV on average, and was about as often too wide as too narrow.", "r²SCAN+U can choose the wrong magnetic order, or give one to a crystal that really has none."], "caution": "Some of these results are doubtful; see the notes after them.", "structure": {"cell": {"a": 8.851, "b": 11.848, "c": 5.533}, "sites": [["Ca", "8b", 0.196, 0.1057, 0], ["Bi", "4a", 0, 0.4088, 0.0123], ["Mn", "4a", 0, 0.1835, 0.4508], ["O", "4a", 0, 0.0531, 0.319], ["O", "4a", 0, 0.183, 0.7558], ["O", "8b", 0.1523, 0.4967, 0.7515], ["O", "8b", 0.1551, 0.2453, 0.3307]], "relaxed_in": "r²SCAN+U (U = 1.7 eV on Mn)", "before_relaxation": {"source": "a calculated one from the Open Quantum Materials Database", "space_group": "Cmc2_1", "cell": {"a": 8.81, "b": 11.664, "c": 5.538}, "sites": [["Ca", "8b", 0.1949, 0.1042, 0], ["Bi", "4a", 0, 0.4052, 0.0138], ["Mn", "4a", 0, 0.1838, 0.4527], ["O", "4a", 0, 0.0473, 0.3288], ["O", "4a", 0, 0.191, 0.7621], ["O", "8b", 0.1542, 0.4958, 0.7539], ["O", "8b", 0.1569, 0.2456, 0.3235]]}}, "values": {"formation_energy_eV_per_atom": -2.289, "energy_above_hull_meV_per_atom": 44, "band_gap_eV": 1.86, "gap_is_direct": false, "least_direct_gap_eV": 1.95, "density_g_per_cm3": 5.04, "volume_Å3_per_atom": 14.5, "magnetic_order": "ferromagnetic", "kind_of_order_is_decided_in_this_method": true, "net_moment_μB_per_formula_unit": 2.0, "formation_energy_with_spin_orbit_eV_per_atom": -2.246, "band_gap_with_spin_orbit_eV": 1.87, "dimensions_of_bonding": 3, "is_polar": true, "nearest_neighbours_Å": {"Mn–O": 1.69, "Bi–O": 2.2, "Ca–O": 2.28}, "neighbours": {"Ca": "7 O at 2.28 to 2.75 Å", "Bi": "7 O (4 at 2.20 to 2.23 and 3 at 2.96 to 3.03 Å)", "Mn": "4 O (3 at 1.69 and 1 at 1.71 Å) [MnO₄ tetrahedron, angles 103 to 115°]", "O1": "1 Mn at 1.71 Å and 4 Ca (2 at 2.55 and 2 at 2.75 Å)", "O2 and O4": "1 Mn at 1.69 Å, 2 Ca at 2.38 to 2.49 Å and 1 Bi at 2.96 to 3.03 Å", "O3": "2 Bi at 2.20 and 2.23 Å and 2 Ca at 2.28 and 2.32 Å"}, "shortest_distances_of_other_pairs_Å": {"Ca–Mn": 3.18, "Ca–Ca": 3.47, "Bi–Bi": 3.51, "Ca–Bi": 3.56, "Bi–Mn": 3.61}, "lowest_mixture_of_other_formulas": [{"formula": "Ca2Mn3O8", "space_group": "C2/m", "share_of_atoms": 0.406, "formation_energy_eV_per_atom": -2.432, "structure_is_from": "the Materials Project"}, {"formula": "Ca4Bi2O9", "space_group": "P2_1/c", "share_of_atoms": 0.375, "formation_energy_eV_per_atom": -2.347, "structure_is_by_analogy": true}, {"formula": "CaBi2O4", "space_group": "C2/c", "share_of_atoms": 0.175, "formation_energy_eV_per_atom": -1.959, "structure_is_from": "the Materials Project"}, {"formula": "Ca2MnO4", "space_group": "I4_1/acd", "share_of_atoms": 0.044, "formation_energy_eV_per_atom": -2.784, "structure_is_from": "the Materials Project"}], "energy_above_that_mixture_meV_per_atom": 44}, "notes_on_the_results": {"notes": ["Through its 7 O, Ca shares a face with 1 Ca, edges with 2 Ca, 3 Bi and 1 Mn, and corners with 4 Ca, 1 Bi and 3 Mn. Through its 7 O, Bi shares edges with 6 Ca, 2 Bi and 1 Mn, and corners with 2 Ca and 1 Mn. Through its 4 O, Mn shares edges with 2 Ca and 1 Bi, and corners with 6 Ca and 1 Bi.", "The relaxed crystal is itself among the listed phases, one from OQMD.", "Occupations of the d shells' natural orbitals, out of 1 for each spin, with U = 1.7 eV on Mn: Mn, majority 0.99 × 2, 0.50, 0.49, 0.48 and minority 0.39, 0.38 × 2, 0.26, 0.24.", "The electrons with a U may settle in several states, and this is the lowest that a search found in this cell.", "The band gap is indirect, from a point near k = (0.01, 0.96, 0.41) to Γ. Both edges of the gap belong to the majority spin. The least direct gap within one spin lies at a point near k = (0.01, 0.98, 0.36). Here k is in the reciprocal axes of the conventional cell."]}, "run_times": {"relaxation_and_ground_state": ["The learned potential PET-OMat, first guess at the structure, which DFT may not use (20 atoms): 11 s on 4 vCPUs (AMD EPYC).", "r²SCAN+U single point, 12 runs (20 atoms): from 17 s (36 k-points, light settings) to 40 s (4×4×4 k-mesh, spin-polarised, light settings) on 4 vCPUs (AMD EPYC), summing to 6.2 min.", "r²SCAN+U single point, 12 runs (spin-polarised): from 16 s (40 atoms, 18 k-points, light settings) to 7.1 min (80 atoms, 64 k-points) on 16 vCPUs (AMD EPYC), summing to 14 min.", "r²SCAN+U search for the lowest filling of the orbitals, 2 runs (20 atoms, 8 k-points, spin-polarised, light settings): 16 s each on 4 vCPUs (AMD EPYC).", "r²SCAN+U relaxation (20 atoms, 36 k-points, spin-polarised, 5 steps): 24 s on 16 vCPUs (AMD EPYC).", "r²SCAN+U single point with band energies, 4 runs (20 atoms, spin-polarised): from 18 s (24 k-points, bands at 18 k-points) to 63 s (256 k-points, bands at 57 k-points) on 16 vCPUs (AMD EPYC), summing to 2.8 min.", "r²SCAN+U+SOC single point with band energies (20 atoms, 24 k-points, bands at 18 k-points): 95 s on 16 vCPUs (AMD EPYC).", "Together these used 5.5 vCPU-hours."]}}